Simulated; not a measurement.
{"formula": "Y6NiRh", "space_group": "Pmc2_1", "property": "magnetic moments under pressure", "method": {"name": "r²SCAN, from cells of slightly less and more volume with the shape and atoms relaxed, at 0 K", "program": "dft", "known_error": "In our tests of r²SCAN on three strongly magnetic metals, the net moment's fall with pressure was within 12% of the measured one in two of them, but three times too small in YFe₂, and in 29 crystals whose d ln m/d ln V was 1 or more, another meta-GGA found no magnetic order in half, and typically differed by a factor of two in the rest."}, "caution": "Some of these results are doubtful; see the notes after them.", "values": {"log_moment_slope_with_log_volume": 0.81, "hydrostatic_bulk_modulus_GPa": 54.1}, "structure": {"cell": {"a": 9.708, "b": 6.358, "c": 7.001}, "sites": [["Y", "2a", 0, 0.1064, 0], ["Y", "2b", 0.5, 0.3899, 0.0751], ["Y", "4c", 0.1817, 0.4285, 0.3654], ["Y", "4c", 0.3153, 0.0718, 0.7099], ["Ni", "2a", 0, 0.3075, 0.6534], ["Rh", "2b", 0.5, 0.1961, 0.4201]], "relaxed_in": "r²SCAN", "starting_structure": "a guess, made by putting other elements into another crystal's structure, and relaxing or resizing it with learned potentials"}, "ground_state": {"method": "r²SCAN", "program": "dft", "energy_above_hull_meV_per_atom": 4, "magnetic_order": "ferromagnetic"}, "notes_on_the_results": {"notes": ["With 2% less and more volume (steps of 0.02 in ln V), and the shape and atoms relaxed, in the same magnetic order, the pressure changes by +1.12 and −1.04 GPa, which is a bulk modulus of 54.1 GPa. Each 1% of volume changes a by 0.47%, b by 0.27% and c by 0.26%.", "The integral of the spin density's size, which is 0.28 μB per atom, changes by −1.89% when squeezed and by +1.34% when stretched, so d ln m/d ln V is 0.81. The net moment changes by −0.032 and +0.024 μB per formula unit.", "Its elastic constants didn't settle whether the structure is mechanically stable, and these results are for it with its symmetry kept.", "The remaining notes are on the crystal's structure and ground state.", "DFT often gives a metal weak moments that the real one lacks, so this one's may not be real."]}, "run_times": {"this_property": ["r²SCAN relaxation in a fixed cell, 6 runs (16 atoms, 240 k-points, spin-polarised): from 2.3 min (1 step) to 13 min (4 steps) on 16 vCPUs (Intel Xeon), summing to 51 min."]}}